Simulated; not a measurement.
{"formula": "Zn4(P2S6)3", "space_group": "C2/m", "property": "point defect", "of": {"defect": "S vacancy", "site": ["S", "4i", 0.3966, 0, 0.119]}, "method": {"name": "r²SCAN+rVV10 supercell at one k-point, searched from several starting structures in PBEsol, corrected for its size, and set against HSE06's band edges", "program": "VASP 6.6.1, with our DFT code for the band edges and the permittivity, and pydefect 0.10.1 for the correction", "known_error": "Seven anion vacancies' levels were 0.6 eV from measured ones on average; formation energies were 0.5 eV off for Schottky and Frenkel pairs, nearly all in halides, and a like calculation of neutral oxygen vacancies was 0.8 eV off."}, "notes": ["The remaining notes are on the crystal's structure and ground state.", "The gap in r²SCAN+rVV10 is typically 20 to 30% too narrow, by our tests."], "caution": "Some of these results are doubtful; see the notes after them.", "structure": {"cell": {"a": 18.169, "b": 10.608, "c": 6.531, "beta": 95.74}, "sites": [["Zn", "8j", 0.1255, 0.1738, 0.1751], ["P", "4i", 0.0241, 0, 0.8495], ["P", "4i", 0.2805, 0, 0.1228], ["P", "4i", 0.3751, 0, 0.7923], ["S", "4i", 0.0733, 0, 0.3441], ["S", "4i", 0.2583, 0, 0.7954], ["S", "4i", 0.3966, 0, 0.119], ["S", "8j", 0.0804, 0.1621, 0.829], ["S", "8j", 0.0842, 0.3498, 0.3419], ["S", "8j", 0.2474, 0.3383, 0.7469]], "relaxed_in": "r²SCAN+rVV10", "starting_structure": "a measured one from the Crystallography Open Database"}, "values": {"host_band_gap_eV": 2.77, "stable_charges": [0, -1, -2], "further_charges_may_be_stable": true, "transition_levels": [{"charges": "0/-1", "above_valence_band_eV": 2.19, "below_conduction_band_eV": 0.58}, {"charges": "-1/-2", "above_valence_band_eV": 2.23, "below_conduction_band_eV": 0.54}], "formation_energy_with_fermi_level_at_valence_band_top_eV": {"0": 1.14, "-1": 3.33, "-2": 5.55}, "formation_energy_with_fermi_level_in_mid_gap_eV": 1.14, "growth_for_these_energies": {"favours_the_defect": "most", "chemical_potentials_from_elements_at_0_K_eV": {"S": -0.28}, "in_equilibrium_with": ["solid P₄S₇ from the Materials Project", "solid Zn₂P₂S₆ from the Materials Project"]}, "opposite_growth": {"chemical_potentials_from_elements_at_0_K_eV": {"S": -0.03}, "in_equilibrium_with": ["solid Zn₃P₂S₈ from the Materials Project", "solid P₂S₇ from the Materials Project"], "adds_to_formation_energy_eV": 0.25}, "unpaired_electrons": {"0": 0, "-1": 1, "-2": 0}, "capture_of_a_carrier": {"charge_before": -1, "captures": "hole", "zero_phonon_line_eV": 2.19, "relaxation_energy_eV": 1.46, "mean_phonon_energy_meV": 13, "huang_rhys_factor": 108.3, "classical_barrier_to_nonradiative_capture_eV": 0.09, "emission_peak_if_radiative_eV": 0.73, "emission_width_at_300_K_eV": 0.65}}, "ground_state": {"method": "r²SCAN+rVV10", "program": "our DFT code", "energy_above_hull_meV_per_atom": 0, "magnetic_order": "none"}, "notes_on_the_results": {"notes": ["From another starting structure this defect rearranged the whole cell, so a lower form exists, its energies are upper limits, and its levels may be wrong.", "Charges from +2 to −2 were calculated, in a supercell of 56 atoms whose images lie 10.6 Å apart. There, at one mean-value k-point, away from Γ, VASP relaxed 16 defect structures with PBEsol, and then, with r²SCAN+rVV10, the best at each charge that the defect held. A relaxation stops, often at its first step in the second functional, once it is predicted to gain under 4 meV more in the first or 8 meV in the second, and that gain is counted. One that runs out of steps may have up to 50 meV left. The size correction (after Kumagai and Oba) uses a static permittivity of 4.8 to 7.5 by axis. Of three sites it is on the one that is lowest at a charge of 0, by 0.01 and 0.59 eV in PBEsol. Its other charges were started only there, and on another site its levels may differ. Of the six sites that S has, only three were calculated.", "Aligned by the mean electrostatic potential, HSE06's valence-band top lies 0.43 eV below r²SCAN+rVV10's, and its conduction-band bottom 0.37 eV above r²SCAN+rVV10's, whose gap is 1.97 eV with the supercell's settings. Unless it is said below, a deep level stays put while those edges move, so its depth changes by that edge's shift.", "At a charge of 0, its 2 nearest P (at first 2.12 Å away) move about 0.05 Å outwards. At a charge of −1, with one unpaired electron and 80% of the atoms' spin on one P and two S, its 2 nearest P (at first 2.12 Å away) move by up to 0.3 Å inwards. At a charge of −2, its 2 nearest P (at first 2.12 Å away) move about 0.3 Å inwards.", "At a charge of −1 the defect can capture a hole from the valence-band top, which frees 2.19 eV. The atoms then move, by 11.9 amu^½ Å in mass-weighted distance, and give 1.46 eV to phonons, so the emission peaks at 0.73 eV. Of that relaxation, 0.08 eV is the correction for the cell's size, mostly for the ions' polarisation beyond it. The motion and its forces are only those within the cell. By the forces that set off that motion, the phonons' mean energy is 13 meV, and so the Huang–Rhys factor is 108. That makes the band 0.33 eV wide at half its height in the cold, and 0.65 eV at 300 K. The two states' parabolas cross 0.09 eV up, which is the classical barrier to capture without light. Any error in HSE06's gap passes into these energies. Stiff modes rule the phonons' mean energy, so the Huang–Rhys factor is a lower bound. In our tests in GaN, this method's emission peaks were 0.15 to 0.9 eV too low.", "A separate search, for the crystal's doping limits, found this defect lower, with a formation energy at the valence-band top of 0.92 eV at a charge of +1, though perhaps on another site. So a stable charge or a level may be missing or wrong here.", "The charge −1 is stable by only 0.02 eV, which is within this method's error, so it may not be stable at all. HSE06 often makes so wide a gap too narrow, by a few tenths of an eV or, in the widest, by over 2 eV, so levels may lie further from one edge or both than is given, and one just inside the true gap may be missed. The edges' error also passes into the formation energies of charged states, and of those with a shallow or localised carrier."]}, "run_times": {"this_property": ["Our DFT code, r²SCAN single point (28 atoms, 24 k-points): 19 s on 4 vCPUs (AMD EPYC).", "Our DFT code, r²SCAN single point (28 atoms, 64 k-points): 10 s on 16 vCPUs (AMD EPYC).", "Our DFT code, r²SCAN single point with band energies, 4 runs (28 atoms): from 8 s (24 k-points, bands at 11 k-points) to 14 s (24 k-points, bands at 47 k-points) on 16 vCPUs (AMD EPYC), summing to 44 s.", "Our DFT code, HSE06 single point with band energies (28 atoms, 30 k-points, bands at 2 k-points): 5.5 min on 32 vCPUs (AMD EPYC).", "Our DFT code, r²SCAN DFPT Γ-point phonons, permittivity and Born charges with their ground state (28 atoms, 30 k-points, further k-points of its own for the field's response): 2.6 min on 16 vCPUs (AMD EPYC).", "pydefect, finite-size charge corrections, 14 runs: 2 to 3 s each on 4 vCPUs, summing to 32 s.", "Its runs, timed or not, include those on the perfect crystal, and any on an element, but not those behind its hull of competing phases."]}}